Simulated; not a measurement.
{"formula": "Tl2TeSe3", "space_group": "C2/c", "property": "relaxed structure and formation energy", "method": {"name": "r²SCAN+rVV10", "program": "our DFT code"}, "notes": ["A learned potential took the relaxation's first steps, and DFT finished it. No distortion of lower symmetry was looked for, except any that an order of spins or orbitals brings, so the crystal may be unstable against one.", "The values with spin–orbit coupling rest on a further run, with no atom moved. All the others leave it out. In our tests on six compounds, our DFT code and VASP differed by 0.01 eV per atom on average in the coupling's effect on the formation energy.", "The hull is built from a list of measured and predicted phases of these elements, in the same method. Most of those were relaxed by a learned potential and then loosely by DFT, which in a few left the potential's cell as it was.", "Without spin–orbit coupling, which lowers free atoms of Tl, Pb, Bi and Po, the cohesive energy is too high.", "A label such as Se1 counts that element's sites, in the structure's order.", "The formation energy is relative to hcp Tl, trigonal Te and trigonal Se."], "caution": "Some of these results are doubtful; see the notes after them.", "structure": {"cell": {"a": 14.433, "b": 6.229, "c": 8.217, "beta": 106.32}, "sites": [["Tl", "8f", 0.1773, -0.0097, 0.0917], ["Te", "4e", 0, 0.454, 0.25], ["Se", "4e", 0, 0.0408, 0.25], ["Se", "8f", 0.1393, 0.4864, 0.0665]], "relaxed_in": "r²SCAN+rVV10", "before_relaxation": {"source": "a calculated one from the Alexandria database", "space_group": "C2/c", "cell": {"a": 14.619, "b": 6.462, "c": 8.37, "beta": 106.76}, "sites": [["Tl", "8f", 0.1768, 0.0005, 0.0882], ["Te", "4e", 0, 0.4456, 0.25], ["Se", "4e", 0, 0.0479, 0.25], ["Se", "8f", 0.138, 0.494, 0.0691]]}}, "values": {"formation_energy_eV_per_atom": -0.239, "energy_above_hull_meV_per_atom": 40, "cohesive_energy_eV_per_atom": 2.79, "band_gap_eV": 0.0, "states_at_fermi_level_per_eV_per_atom": 0.03, "unenhanced_sommerfeld_coefficient_mJ_per_K2_per_mol_of_atoms": 0.07, "density_g_per_cm3": 7.24, "volume_Å3_per_atom": 29.54, "magnetic_order": "none", "formation_energy_with_spin_orbit_eV_per_atom": -0.194, "band_gap_with_spin_orbit_eV": 0.0, "states_at_fermi_level_with_spin_orbit_per_eV_per_atom": 0.03, "dimensions_of_bonding": 3, "is_polar": false, "nearest_neighbours_Å": {"Te–Se": 2.57, "Tl–Se": 3.14}, "neighbours": {"Tl": "6 Se at 3.14 to 3.27 Å [TlSe₆ octahedron, angles 78 to 101°]", "Te": "5 Se (1 at 2.57, 2 at 2.83 and 2 at 2.84 Å) [TeSe₅ square pyramid]", "Se1": "1 Te at 2.57 Å and 4 Tl (2 at 3.20 and 2 at 3.23 Å)", "Se2": "2 Te at 2.83 and 2.84 Å (94° apart) and 4 Tl at 3.14 to 3.27 Å"}, "lowest_mixture_of_other_formulas": [{"formula": "TlSe", "space_group": "I4/mcm", "share_of_atoms": 0.444, "formation_energy_eV_per_atom": -0.371, "structure_is_from": "the Materials Project"}, {"formula": "Tl2TeSe4", "space_group": "C2/m", "share_of_atoms": 0.389, "formation_energy_eV_per_atom": -0.226, "structure_is_by_analogy": true}, {"formula": "Te2Se", "space_group": "C2", "share_of_atoms": 0.167, "formation_energy_eV_per_atom": -0.019, "structure_is_from": "our own calculations"}], "energy_above_that_mixture_meV_per_atom": 17}, "notes_on_the_results": {"notes": ["The states at the Fermi level are averaged over about 0.1 eV. Its bands overlap so little that this average may be what gives it most of them, so they and the Sommerfeld coefficient are only rough.", "Through its 6 Se, Tl shares edges with 7 Tl and 3 Te, and corners with 4 Tl (Tl–Se–Tl 161 to 173°) and 4 Te. Through its 5 Se, Te shares edges with 6 Tl and 2 Te, and corners with 8 Tl.", "The crystal lies 40 meV per atom above another structure of this formula, one built by analogy in space group Pnma. That structure has a formation energy of −0.279 eV per atom and 29.4 Å³ per atom, and is listed with 24 atoms in its primitive cell. On its own mesh of k-points, that structure's gap is 1.0 eV in r²SCAN+rVV10.", "No moments survive from a start with parallel spins.", "Any gap is under 0.05 eV, as the valence and conduction bands touch or nearly do. They are at most 0.04 eV apart.", "With spin–orbit coupling any gap is at most 0.04 eV.", "Its bands, in r²SCAN+rVV10, touch or overlap only slightly, and that functional can close a real gap."], "on_the_method": {"known_error": "On compounds with a large volume per atom in our tests, it missed measured formation enthalpies by 0.06 eV per atom and volumes by 1.7% on average. Its competing phases and elements may have used any of our builds. Put on one zero, their energies agreed within 0.13 meV per atom in nine of ten, but about one magnetic run in fifty ended in another state."}}, "run_times": {"relaxation_and_ground_state": ["The learned potential PET-MAD, first guess at the structure, which DFT may not use (12 atoms): 5 s on 4 vCPUs (AMD EPYC).", "Our DFT code, r²SCAN+rVV10 single point (12 atoms, 30 k-points, spin-polarised): 17 s on 4 vCPUs (Intel Xeon).", "Our DFT code, r²SCAN+rVV10 relaxation, 2 runs (12 atoms): 54 s (50 k-points, 10 steps) and 63 s (120 k-points, 6 steps) on 16 vCPUs (Intel Xeon).", "Our DFT code, r²SCAN+rVV10 single point with band energies, 5 runs (12 atoms, 72 k-points): from 9 s (bands at 16 k-points) to 20 s (bands at 52 k-points) on 16 vCPUs (Intel Xeon), summing to 64 s.", "Our DFT code, r²SCAN+rVV10 single point with density of states (12 atoms, 50 k-points, 400-point k-mesh for the density of states): 23 s on 16 vCPUs (Intel Xeon).", "Our DFT code, r²SCAN+rVV10+SOC single point with density of states (12 atoms, 50 k-points, 400-point k-mesh for the density of states): 46 s on 16 vCPUs (Intel Xeon).", "Our DFT code, r²SCAN+rVV10+SOC single point with band energies, 2 runs (12 atoms, 50 k-points): 27 s (bands at 13 k-points) and 57 s (with a search for the band edges over many further k-points) on 16 vCPUs (Intel Xeon).", "Together these used 91 vCPU-minutes."]}}